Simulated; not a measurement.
{"material": "amorphous SiO₂/largely crystalline HfO₂ with an oxide layer of 75% Ge and 25% Ba", "family": "dipole layers between amorphous silica and largely crystalline hafnia", "design": {"dopant": "Ba", "codopant": "Ge", "share": 75}, "added_cations_1e14_per_cm2": {"Ba": 1.81, "Ge": 5.44}, "method": "Learned potentials made this structure. NEP89 quenched the two films, and PET-MAD relaxed them, and then, with every mass set to 25 u, melted the middle of the stack at 5000 K, held it at 3200 K for 4.5 ps, cooled it to 1400 K in 9 ps and then to 100 K, and relaxed it. r²SCAN at 500 eV (PAW, Γ point, dipole correction) then relaxed it for up to 12 steps, towards 0.12 eV/Å. Atoms tagged 0 stayed where the potentials put them, and those tagged 2 moved as one body. The undoped stacks' and crystalline oxides' values were calculated beforehand in the DFT code, with the same PAW files. A threshold shift is the vacuum step of a blank, which is the same stack with a layer of HfO₂, less this stack's.", "check_against_measurements": "This method missed its check: for six elements, differences between mean shifts were 0.32 V off, where 0.25 was allowed and predicting no change gives 0.44. That supports a large change's direction, and not its size. The other quantities are unchecked. No measured shift was compared for Ba. No measured shift was compared for Ge.", "limits": "There is no silicon channel, gate metal or fixed charge, and the layer was put at the interface by hand. The potentials have no explicit long-range electrostatics. PET-MAD's energies favour large dipoles more than r²SCAN's do, so it probably exaggerates differences between layers. The slab's free faces can set its gap. The melt's height is fixed by an assumed volume for each oxide, which the added thickness mostly repeats.", "note": "This is one small glass. Its step scatters from glass to glass by 0.6 to 1.2 V, depending on the layer, so only the mean of many is a prediction. A state's shares are as the DFT code divides it among the atoms, and another division would give other shares.", "zero_of_the_shifts": "The blank only adds HfO₂ to HfO₂, which should shift nothing, yet its vacuum step lies 0.26 ± 0.05 V from that of the stack with no layer, for an unknown cause. So the zero of these shifts is unsure by about that much, and those from the blank were mostly more negative than the measured ones.", "threshold_shift_of_all_cells_V": {"mean": -0.513, "standard_error": 0.077, "cells": 126, "mean_from_the_stack_with_no_layer": -0.243}, "r2SCAN": {"vacuum_step_hafnia_less_silica_eV": -0.646, "slab_gap_eV": 3.411, "highest_filled_state_shares": {"O": 0.95, "Si": 0.0, "Hf": 0.03, "Ge": 0.01, "Ba": 0.0}, "lowest_empty_state_shares": {"O": 0.57, "Si": 0.06, "Hf": 0.14, "Ge": 0.2, "Ba": 0.03}, "threshold_shift_V": -1.179, "largest_force_left_eV_per_angstrom": 0.254, "dopants": {"Ba": {"effective_coordination_number": 3.7, "oxygen_bond_angstrom": 2.607, "share_of_its_oxygens_on_Si": 0.29, "share_of_its_oxygens_on_Hf": 0.43}, "Ge": {"effective_coordination_number": 4.14, "oxygen_bond_angstrom": 1.768, "share_of_its_oxygens_on_Si": 0.29, "share_of_its_oxygens_on_Hf": 0.62}}, "Si_O_Si_bridges": 44, "oxygens_on_one_Si": 8, "O_O_bonds": 0}, "structure_from_the_learned_potentials": {"cell_angstrom": [10.5, 10.5, 29.0], "elements": "O Si O O O O O O Si Si O O O Si O O O Si O O Si O O O Si Si O Si Si Si Si O O O O O O Si Si O Si O Si O O O O O Si Si O O O Si O O O Si O O Si O Si O O Si Si O O O O O Hf O O O Hf O O O O O O O O O Hf O Hf O O O O O O O Hf O O O O O Hf O Hf O O O Hf O Hf Hf Hf O O O Hf O Hf Hf O O O Hf Hf O Hf O Hf O O Hf O O O Hf O Hf Hf Hf O Hf O O O O Ge O O O Ge O Ba O O O Ge Ge O O O Ge Ge Ba O O", "tags": "1100001100011111010100011011000110001000100101011100010010010101011010002121112222112222121221221112211112122222121211112112212221221111121221111111111111111111111111", "positions_angstrom": [[8.706, 3.452, 12.006], [0.84, 1.155, 9.189], [7.84, 9.416, 5.548], [8.157, 5.403, 7.338], [1.144, 0.239, 5.795], [3.814, 4.537, 5.536], [6.572, 0.795, 9.644], [4.222, 9.867, 9.598], [5.002, 1.686, 6.07], [2.759, 5.348, 6.498], [5.724, 2.92, 5.325], [4.728, 1.764, 12.372], [6.547, 8.716, 10.164], [4.565, 0.194, 12.825], [7.17, 5.336, 10.833], [5.828, 7.139, 12.143], [7.448, 3.324, 8.846], [8.637, 4.792, 11.204], [1.737, 1.59, 7.917], [4.861, 1.884, 16.092], [8.158, 5.497, 5.71], [0.932, 2.723, 5.597], [3.029, 6.828, 5.917], [9.363, 4.834, 9.729], [1.83, 6.801, 11.524], [9.995, 9.21, 8.6], [9.793, 8.449, 10.004], [1.563, 3.749, 10.944], [6.322, 9.556, 6.114], [4.019, 7.942, 6.532], [8.679, 4.283, 8.388], [4.892, 5.848, 9.972], [1.454, 5.401, 10.685], [1.177, 5.092, 6.397], [6.14, 9.698, 7.732], [0.122, 8.522, 5.552], [0.898, 4.8, 14.853], [4.744, 5.787, 8.394], [5.435, 4.437, 5.779], [9.903, 0.354, 8.65], [5.722, 5.711, 11.343], [5.652, 0.36, 5.454], [0.051, 3.935, 6.175], [5.061, 4.465, 12.164], [9.838, 3.474, 7.57], [5.346, 2.979, 10.052], [8.956, 8.503, 7.588], [3.28, 10.06, 12.035], [2.921, 9.567, 10.532], [6.25, 2.244, 8.968], [4.578, 7.365, 7.969], [5.369, 8.294, 5.7], [9.338, 4.465, 5.221], [6.6, 8.548, 11.781], [8.583, 6.984, 5.31], [2.973, 9.179, 6.442], [1.646, 0.025, 10.091], [1.333, 9.26, 6.399], [5.412, 1.902, 7.616], [0.692, 2.521, 10.183], [9.041, 8.372, 5.966], [5.906, 9.849, 12.427], [1.845, 1.586, 6.297], [8.178, 8.581, 12.253], [5.596, 4.886, 7.341], [4.571, 3.076, 11.434], [5.838, 9.88, 9.282], [3.397, 1.702, 5.888], [0.65, 7.754, 12.22], [3.217, 5.222, 8.081], [0.969, 8.95, 7.955], [6.674, 5.241, 5.08], [6.428, 7.814, 23.493], [3.072, 9.853, 16.589], [10.384, 6.075, 23.867], [4.01, 6.027, 20.228], [7.552, 9.393, 17.728], [9.226, 2.552, 19.874], [2.326, 9.571, 23.914], [5.131, 9.563, 23.863], [2.645, 4.316, 22.09], [10.426, 4.327, 21.903], [4.101, 9.538, 20.28], [3.731, 4.242, 18.384], [2.327, 6.066, 23.908], [7.901, 0.817, 22.102], [6.427, 0.814, 23.49], [7.573, 9.568, 23.92], [2.72, 2.357, 18.73], [10.432, 0.818, 21.906], [6.572, 5.9, 19.93], [10.377, 2.579, 23.857], [2.651, 0.816, 22.099], [1.328, 9.537, 20.102], [5.182, 7.808, 21.905], [7.904, 7.821, 22.109], [2.798, 9.572, 18.657], [4.257, 10.452, 14.354], [6.528, 2.682, 19.939], [5.174, 4.313, 21.897], [2.321, 2.57, 23.909], [8.66, 4.737, 18.377], [5.629, 0.755, 19.796], [9.331, 9.582, 20.351], [4.417, 3.728, 16.381], [10.434, 7.832, 21.914], [2.912, 5.718, 16.526], [7.898, 4.322, 22.097], [3.765, 6.065, 22.38], [7.568, 2.568, 23.908], [9.016, 6.071, 22.393], [1.177, 4.32, 23.486], [2.658, 6.244, 18.606], [5.18, 0.81, 21.902], [1.551, 0.774, 18.376], [5.13, 6.059, 23.859], [5.419, 7.753, 19.755], [1.212, 2.829, 19.89], [0.065, 7.934, 19.766], [10.39, 4.421, 19.726], [5.126, 2.566, 23.856], [7.047, 0.902, 18.254], [3.656, 4.083, 14.474], [1.183, 7.821, 23.497], [1.178, 0.82, 23.491], [3.956, 7.8, 18.397], [3.767, 9.567, 22.385], [7.573, 6.064, 23.918], [9.011, 2.571, 22.383], [9.2, 6.184, 20.297], [10.383, 9.579, 23.878], [3.761, 2.567, 22.379], [4.017, 2.57, 20.303], [9.583, 0.036, 18.072], [6.566, 9.429, 19.696], [7.78, 2.789, 18.217], [6.112, 3.918, 17.608], [6.423, 4.315, 23.485], [0.032, 0.692, 19.763], [9.02, 9.571, 22.397], [2.652, 7.819, 22.102], [5.298, 4.265, 19.762], [1.204, 6.11, 20.015], [1.462, 7.929, 18.113], [2.43, 2.97, 16.671], [2.598, 6.211, 12.858], [9.519, 7.702, 11.546], [4.132, 0.816, 18.453], [8.926, 2.269, 16.592], [0.833, 4.855, 17.917], [4.58, 0.126, 16.106], [2.61, 7.936, 10.623], [1.359, 8.624, 15.379], [3.077, 3.262, 10.852], [6.714, 7.415, 18.056], [8.421, 9.854, 15.934], [2.253, 4.677, 13.686], [9.545, 0.625, 16.382], [0.303, 0.514, 15.192], [9.305, 6.047, 12.0], [9.106, 7.726, 18.301], [1.602, 4.52, 16.426], [7.999, 6.357, 18.835], [9.887, 1.71, 13.095], [1.296, 3.62, 12.574], [5.837, 9.612, 16.683]]}, "structure_after_r2SCAN": {"cell_angstrom": [10.5, 10.5, 29.0], "elements": "O Si O O O O O O Si Si O O O Si O O O Si O O Si O O O Si Si O Si Si Si Si O O O O O O Si Si O Si O Si O O O O O Si Si O O O Si O O O Si O O Si O Si O O Si Si O O O O O Hf O O O Hf O O O O O O O O O Hf O Hf O O O O O O O Hf O O O O O Hf O Hf O O O Hf O Hf Hf Hf O O O Hf O Hf Hf O O O Hf Hf O Hf O Hf O O Hf O O O Hf O Hf Hf Hf O Hf O O O O Ge O O O Ge O Ba O O O Ge Ge O O O Ge Ge Ba O O", "tags": "1100001100011111010100011011000110001000100101011100010010010101011010002121112222112222121221221112211112122222121211112112212221221111121221111111111111111111111111", "positions_angstrom": [[8.457, 3.53, 11.91], [0.823, 1.207, 9.202], [7.84, 9.416, 5.548], [8.157, 5.403, 7.338], [1.144, 0.239, 5.795], [3.814, 4.537, 5.536], [6.567, 0.817, 9.645], [4.196, 9.931, 9.547], [5.002, 1.686, 6.07], [2.759, 5.348, 6.498], [5.724, 2.92, 5.325], [4.764, 1.811, 12.404], [6.477, 8.769, 10.212], [4.52, 0.25, 12.859], [7.184, 5.608, 10.749], [5.708, 7.187, 12.158], [7.448, 3.324, 8.846], [8.568, 4.876, 11.145], [1.737, 1.59, 7.917], [4.412, 2.09, 16.097], [8.158, 5.497, 5.71], [0.932, 2.723, 5.597], [3.029, 6.828, 5.917], [9.352, 4.883, 9.704], [1.781, 6.901, 11.478], [9.995, 9.21, 8.6], [9.732, 8.454, 9.995], [1.528, 3.83, 10.968], [6.322, 9.556, 6.114], [4.019, 7.942, 6.532], [8.679, 4.283, 8.388], [4.843, 5.826, 9.976], [1.438, 5.486, 10.652], [1.177, 5.092, 6.397], [6.14, 9.698, 7.732], [0.122, 8.522, 5.552], [0.584, 5.011, 14.783], [4.744, 5.787, 8.394], [5.435, 4.437, 5.779], [9.903, 0.354, 8.65], [5.714, 5.78, 11.33], [5.652, 0.36, 5.454], [0.051, 3.935, 6.175], [5.194, 4.485, 12.17], [9.838, 3.474, 7.57], [5.263, 2.975, 10.029], [8.956, 8.503, 7.588], [3.285, 10.133, 12.0], [2.908, 9.645, 10.509], [6.23, 2.262, 8.979], [4.578, 7.365, 7.969], [5.369, 8.294, 5.7], [9.338, 4.465, 5.221], [6.522, 8.577, 11.827], [8.583, 6.984, 5.31], [2.973, 9.179, 6.442], [1.637, 0.079, 10.072], [1.333, 9.26, 6.399], [5.412, 1.902, 7.616], [0.748, 2.624, 10.117], [9.041, 8.372, 5.966], [5.852, 9.859, 12.534], [1.845, 1.586, 6.297], [8.097, 8.508, 12.288], [5.596, 4.886, 7.341], [4.591, 3.126, 11.471], [5.815, 9.915, 9.281], [3.397, 1.702, 5.888], [0.594, 7.844, 12.188], [3.217, 5.222, 8.081], [0.969, 8.95, 7.955], [6.674, 5.241, 5.08], [5.779, 8.206, 23.563], [2.506, 10.25, 16.578], [9.735, 6.468, 23.937], [3.37, 6.41, 20.278], [6.978, 9.719, 17.926], [8.603, 2.911, 19.944], [1.677, 9.964, 23.984], [4.482, 9.955, 23.933], [1.996, 4.708, 22.16], [9.776, 4.72, 21.973], [3.46, 9.952, 20.329], [3.174, 4.646, 18.361], [1.678, 6.458, 23.978], [7.251, 1.21, 22.172], [5.777, 1.207, 23.56], [6.923, 9.96, 23.99], [2.071, 2.803, 18.792], [9.782, 1.211, 21.976], [5.949, 6.248, 20.041], [9.728, 2.971, 23.927], [2.001, 1.209, 22.169], [0.716, 9.945, 20.148], [4.532, 8.201, 21.975], [7.254, 8.214, 22.179], [2.188, 10.006, 18.688], [4.1, 10.563, 14.378], [5.895, 3.054, 20.019], [4.525, 4.706, 21.967], [1.671, 2.963, 23.979], [8.064, 5.089, 18.465], [4.982, 1.127, 19.88], [8.696, 9.967, 20.404], [3.994, 3.904, 16.444], [9.784, 8.225, 21.984], [2.187, 6.3, 16.557], [7.248, 4.715, 22.167], [3.116, 6.458, 22.45], [6.919, 2.96, 23.978], [8.366, 6.464, 22.463], [0.528, 4.712, 23.557], [2.048, 6.669, 18.639], [4.531, 1.202, 21.972], [0.928, 1.2, 18.424], [4.481, 6.451, 23.929], [4.784, 8.127, 19.846], [0.577, 3.201, 20.003], [-0.556, 8.341, 19.838], [9.791, 4.803, 19.791], [4.476, 2.959, 23.926], [6.447, 1.241, 18.384], [3.413, 4.426, 14.576], [0.534, 8.214, 23.567], [0.528, 1.212, 23.561], [3.337, 8.208, 18.467], [3.117, 9.959, 22.455], [6.924, 6.457, 23.988], [8.361, 2.964, 22.453], [8.58, 6.564, 20.378], [9.733, 9.972, 23.948], [3.112, 2.96, 22.449], [3.353, 3.01, 20.368], [8.978, 0.394, 18.158], [5.931, 9.794, 19.85], [7.195, 3.105, 18.339], [5.585, 4.225, 17.672], [5.774, 4.708, 23.555], [-0.573, 1.087, 19.842], [8.37, 9.964, 22.467], [2.002, 8.211, 22.172], [4.669, 4.641, 19.848], [0.564, 6.483, 20.002], [0.843, 8.351, 18.173], [1.954, 3.331, 16.649], [2.533, 6.34, 12.824], [9.464, 7.72, 11.544], [3.492, 1.276, 18.531], [8.288, 2.576, 16.612], [0.251, 5.046, 17.922], [4.094, 0.348, 16.123], [2.579, 8.023, 10.59], [0.756, 8.932, 15.462], [3.063, 3.394, 11.049], [6.11, 7.763, 18.198], [7.721, 10.135, 16.077], [2.028, 4.891, 13.678], [8.87, 0.887, 16.455], [-0.346, 0.79, 15.303], [9.338, 6.041, 11.998], [8.499, 8.074, 18.383], [1.147, 4.904, 16.46], [7.385, 6.695, 18.95], [9.414, 2.924, 14.05], [1.128, 3.787, 12.581], [5.199, 9.864, 16.962]]}, "run_times": ["melt and quench of 2 cells with the learned potential PET-MAD, 64 runs (166 atoms): 2,185 to 6,612 s each on 4 vCPUs (AMD EPYC, Intel Xeon).", "r²SCAN relaxation, 128 runs (166 atoms): 106 to 1,053 s each on 16 vCPUs (AMD EPYC, Intel Xeon).", "HSE06 single point, 4 runs (166 atoms): 388 to 528 s each on 16 vCPUs (AMD EPYC)."]}